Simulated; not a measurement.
{"formula": "ZrMoCr", "space_group": "Imma", "property": "altermagnetism and spin splitting", "method": {"name": "r²SCAN", "program": "dft", "known_error": "Its classing of a given order agreed with a second analysis for all 137 antiferromagnets in our tests, so it is as sure as the calculated order and structure."}, "notes": ["The remaining notes are on the crystal's structure and ground state.", "r²SCAN puts the magnetic metals Cr, Fe and Co too low in energy beside many of their compounds, so one that has been made can seem unstable, most of all where that element is among its competing phases.", "r²SCAN can give a metal moments that are too large, or that the real one lacks, and can choose the wrong order."], "structure": {"cell": {"a": 5.221, "b": 5.179, "c": 7.623}, "sites": [["Zr", "4e", 0, 0.25, 0.6249], ["Mo", "4a", 0, 0, 0], ["Cr", "4c", 0.25, 0.25, 0.25]], "relaxed_in": "r²SCAN", "starting_structure": "a calculated one from the Materials Project"}, "values": {"is_altermagnet": false, "largest_spin_moment_within_a_sphere_μB": 2.24, "best_other_order_less_best_altermagnet_meV_per_magnetic_atom": -54}, "ground_state": {"method": "r²SCAN", "program": "dft", "energy_above_hull_meV_per_atom": 71, "magnetic_order": "antiferromagnetic"}, "notes_on_the_results": {"notes": ["In the calculated order, spins are opposed in all of the Cr–Cr pairs at 2.61 Å. The real crystal's pattern can be another.", "It isn't an altermagnet, since a translation takes one spin's atoms to the other's, which makes the two spins' bands the same at every k-point. Of the orders that were searched, the best altermagnet lies 54 meV per Cr higher. That compares the best order of each sort on the structure and k-points of the search's rougher runs, and so leaves out what each gains by relaxing."]}}